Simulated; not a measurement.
{"formula": "CsRb2CaBr5", "space_group": "Immm", "property": "band gap", "method": {"name": "HSE06, without phonons or spin–orbit coupling, but for the values that name the coupling", "program": "dft"}, "notes": ["Coordinates of k are in the reciprocal axes of the conventional cell."], "structure": {"cell": {"a": 5.492, "b": 7.955, "c": 16.292}, "sites": [["Cs", "2a", 0, 0, 0], ["Rb", "4j", 0.5, 0, 0.2938], ["Ca", "2c", 0.5, 0.5, 0], ["Br", "2d", 0.5, 0, 0.5], ["Br", "8l", 0, 0.2492, 0.372]], "relaxed_in": "r²SCAN+rVV10", "starting_structure": "a calculated one from the Alexandria database"}, "values": {"band_gap_eV": 5.17, "gap_type": "indirect, but nearly direct", "valence_top_at": "zone-boundary point k = (0, 0, 1)", "conduction_bottom_at": "Γ", "least_direct_gap_eV": 5.18, "least_direct_gap_at": "Γ", "band_gap_with_spin_orbit_eV": 5.11}, "ground_state": {"method": "r²SCAN+rVV10", "program": "dft", "energy_above_hull_meV_per_atom": 27, "band_gap_eV": 4.51, "magnetic_order": "none"}, "notes_on_the_results": {"notes": ["The gap with spin–orbit coupling is HSE06's, less the 0.06 eV that the coupling takes from the gap in r²SCAN on this structure."], "on_the_method": {"known_error": "In our tests on ten ionic halides to which it gave 4 to 6 eV, HSE06 was 1.1 to 2.6 eV narrower than the measured band gap."}}, "run_times": {"this_property": ["HSE06 single point with band energies (9 atoms, 16 k-points, bands at 3 k-points): 12 s on 16 vCPUs (Intel Xeon).", "r²SCAN single point, 2 runs (9 atoms): 4 s (24 k-points) and 9 s (120 k-points) on 4 vCPUs (AMD EPYC).", "r²SCAN single point with band energies, 2 runs (9 atoms, 24 k-points): 7 s (bands at 8 k-points) and 11 s (bands at 45 k-points) on 4 vCPUs (AMD EPYC).", "r²SCAN+SOC single point with band energies (9 atoms, 24 k-points, with a search for the band edges over many further k-points): 16 s on 16 vCPUs (Intel Xeon).", "Together these used 9.5 vCPU-minutes.", "Of these, the runs added for a study of the band edges with spin–orbit coupling (methods run: r²SCAN, r²SCAN+SOC) used 6.3 vCPU-minutes.", "A calculation may also rest on runs that weren't added for it."]}}